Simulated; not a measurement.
{"formula": "RbInMo2O8", "space_group": "P-3m1", "property": "phonon spectrum", "method": {"name": "harmonic phonons by finite displacements in r²SCAN", "program": "Our DFT code for the forces and phonopy 4.13 for the dynamical matrices, with our own scripts for the force constants, their interpolation and the sums", "known_error": "In our tests of r²SCAN, 11 of 136 crystals with a measured structure had an imaginary mode, and in 7 crystals whose lowest mode was at 20i to 73i cm⁻¹, VASP's lay within 9 cm⁻¹ of it. Those tests had phonopy's usual interpolation, and not this one, which hasn't been tested against measurement. It's least sure for the softest sound waves, which it can make too stiff or too soft, above all in layers, chains or molecules."}, "notes": ["The force constants are from frozen waves at 4 distinct wavevectors, on a superlattice that is at least 11 Å across.", "The LO–TO splitting is from Born charges and ε∞ found by perturbation theory in our DFT code with r²SCAN.", "The zone's boundary is listed only where a wave doubles the cell.", "A negative frequency is an imaginary one.", "The remaining notes are on the crystal's structure and ground state.", "A real form can lie above another if it is made at high pressure or temperature. DFT can also misrank two forms, as r²SCAN puts rutile above anatase, and hcp Co above bcc.", "In a wide-gap oxide of Ti, V, Nb, Ta, Mo or W, the gap in r²SCAN is typically 0 to 15% below the measured edge of absorption, by our tests."], "caution": "Some of these results are doubtful; see the notes after them.", "values": {"has_imaginary_modes": true, "most_imaginary_frequency_cm-1": -23, "most_imaginary_at": "L", "highest_frequency_cm-1": 989, "optical_frequencies_at_gamma_cm-1": [-16, 51, 51, 59, 59, 100, 110, 122, 122, 144, 144, 150, 199, 199, 224, 291, 291, 318, 318, 335, 345, 347, 347, 362, 362, 798, 798, 846, 846, 901, 955, 976, 984], "frequencies_at_zone_boundary_cm-1": {"L": [-23, 44, 57, 59, 74, 88, 96, 111, 117, 137, 137, 142, 151, 163, 178, 198, 215, 220, 262, 283, 286, 308, 322, 330, 351, 359, 370, 371, 799, 846, 869, 903, 909, 966, 974, 983], "A": [-19, -19, -14, 34, 34, 45, 77, 77, 99, 103, 121, 121, 134, 134, 155, 209, 209, 229, 290, 290, 318, 318, 336, 336, 344, 362, 370, 370, 798, 798, 846, 846, 954, 973, 976, 984], "M": [32, 33, 41, 46, 57, 98, 101, 117, 117, 122, 135, 147, 156, 169, 177, 209, 210, 225, 262, 281, 286, 307, 325, 336, 336, 359, 370, 378, 799, 846, 863, 896, 921, 966, 972, 989]}, "dispersion_cm-1": {"(ζ, 0, 0)": {"ζ = 0": [-16, 0, 0, 0, 51, 53, 59, 59, 100, 110, 122, 131, 144, 144, 150, 199, 224, 234, 291, 300, 318, 318, 335, 345, 347, 347, 362, 362, 799, 799, 845, 901, 955, 961, 976, 984], "ζ = 1/4*": [25, 28, 43, 52, 54, 71, 92, 95, 110, 114, 129, 141, 141, 146, 154, 204, 223, 230, 279, 293, 305, 312, 328, 339, 340, 352, 367, 373, 799, 827, 845, 902, 935, 967, 973, 987], "ζ = 1/2": [32, 33, 41, 46, 57, 98, 101, 117, 117, 122, 135, 147, 156, 169, 177, 209, 210, 225, 262, 281, 286, 307, 325, 336, 336, 359, 370, 378, 799, 846, 863, 896, 921, 966, 972, 989]}, "(ζ, ζ, 0)": {"ζ = 0": [-16, 0, 0, 0, 51, 53, 59, 59, 100, 110, 122, 131, 144, 144, 150, 199, 224, 234, 291, 300, 318, 318, 335, 345, 347, 347, 362, 362, 799, 799, 845, 901, 955, 961, 976, 984], "ζ = 1/3*": [17, 46, 46, 88, 88, 91, 111, 111, 119, 124, 124, 139, 170, 170, 172, 208, 208, 214, 269, 287, 287, 292, 326, 326, 348, 360, 360, 381, 827, 827, 863, 907, 907, 968, 968, 989], "ζ = 1/2": [32, 33, 41, 46, 57, 98, 101, 117, 117, 122, 135, 147, 156, 169, 177, 209, 210, 225, 262, 281, 286, 307, 325, 336, 336, 359, 370, 378, 799, 846, 863, 896, 921, 966, 972, 989]}, "(0, 0, ζ)": {"ζ = 0": [-16, 0, 0, 0, 51, 51, 59, 59, 100, 118, 122, 122, 144, 144, 150, 199, 199, 231, 291, 291, 318, 318, 345, 347, 347, 361, 362, 362, 799, 799, 845, 845, 955, 972, 976, 984], "ζ = 1/4*": [-15, 15, 15, 30, 30, 30, 73, 73, 100, 111, 121, 121, 139, 139, 153, 204, 204, 230, 291, 291, 318, 318, 341, 341, 345, 362, 367, 367, 798, 798, 846, 846, 955, 972, 976, 984], "ζ = 1/2": [-19, -19, -14, 34, 34, 45, 77, 77, 99, 103, 121, 121, 134, 134, 155, 209, 209, 229, 290, 290, 318, 318, 336, 336, 344, 362, 370, 370, 798, 798, 846, 846, 954, 973, 976, 984]}}, "density_of_states": {"bin_width_cm-1": 50, "percent_of_modes": [8, 11, 16, 6, 8, 8, 11, 9, 0, 0, 0, 0, 0, 0, 0, 1, 6, 3, 4, 8], "percent_imaginary": 0.4}, "mean_frequency_cm-1": null, "zero_point_energy_meV_per_atom": null, "vibrational_entropy_J_per_K_mol_atoms": null, "isochoric_heat_capacity_J_per_K_mol_atoms": null}, "structure": {"cell": {"a": 5.855, "c": 7.593}, "sites": [["Rb", "1a", 0, 0, 0], ["In", "1b", 0, 0, 0.5], ["Mo", "2d", "1/3", "2/3", 0.2559], ["O", "2d", "1/3", "2/3", 0.0294], ["O", "6i", 0.1667, 0.8333, 0.3292]], "relaxed_in": "r²SCAN", "starting_structure": "a calculated one from the Materials Project"}, "ground_state": {"method": "r²SCAN", "program": "our DFT code", "energy_above_hull_meV_per_atom": 7, "magnetic_order": "none"}, "notes_on_the_results": {"notes": ["For the interpolation, each force constant, apart from the dipoles' part, which is summed by Ewald's method, is shared among its pair's periodic images, with weights that fall as the seventh power of their distance, and the shares are then adjusted to meet Born and Huang's conditions of rotational invariance and zero stress. That leaves the modes at the superlattice's own wavevectors as they were calculated.", "There are imaginary modes at 3 of the 4 wavevectors that were calculated. The lowest calculated mode is 23i cm⁻¹ at L. It has 45% of its kinetic energy on O, 45% on Rb and 11% on Mo, and moves the atoms mostly perpendicular to c. O moves furthest. So the crystal would probably distort at 0 K, unless zero-point motion prevents it. Heat can make such a structure stable, which harmonic phonons can't show.", "The optical frequencies at Γ are without the shift of the longitudinal modes, which takes none above the highest.", "The sums over the modes don't count as values, since they need every mode to be real. With every imaginary mode, which is 0.4% of all, taken as a real one of the same size, the sums over the zone give a mean frequency of 351 cm⁻¹, a zero-point energy of 65.3 meV per atom, and at 298 K an entropy of 26.7 and a heat capacity of 19.1 J/(K·mol of atoms). The lowest gap in the spectrum runs from 178 to 198 cm⁻¹.", "The dispersion's lines are in the reciprocal axes of the conventional cell, and run from Γ up to the wave that doubles the primitive cell. A point with * is interpolated, which is least sure for the lowest branches, and can make a real mode imaginary, or an imaginary one real. At ζ = 0 the longitudinal modes have their shift for that direction.", "The remaining notes are on the crystal's structure and ground state.", "The crystal lies 7 meV per atom above another structure of this formula, a measured one (COD 1526668) in space group Pnma."]}, "run_times": {"this_property": ["Our DFT code, r²SCAN single point, 13 runs (12 atoms, 4×4×4 k-mesh): 8 to 17 s each on 4 vCPUs (AMD EPYC), summing to 3.1 min.", "Our DFT code, r²SCAN single point, 29 runs (24 atoms, 32 k-points): 6 to 15 s each on 16 vCPUs (AMD EPYC), summing to 5.5 min.", "Our DFT code, r²SCAN DFPT permittivity and Born charges with their ground state (12 atoms, 48 k-points, further k-points of its own for the field's response): 7 s on 16 vCPUs (AMD EPYC).", "phonopy, phonon spectrum and thermal properties from given force constants (12 atoms): 3 s on 4 vCPUs (AMD EPYC).", "phonopy, phonon spectrum and thermal properties from given force constants (12 atoms): 12 s on 1 vCPU (Intel Xeon).", "phonopy, phonon density of states from given force constants (12 atoms): 4 s on 1 vCPU (Intel Xeon).", "phonopy, phonon dispersion from given force constants (12 atoms): 1 s on 1 vCPU (Intel Xeon).", "Together these used 1.7 vCPU-hours."]}}